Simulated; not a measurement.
{"formula": "Ag3CuS2", "space_group": "I4_1/a", "property": "Seebeck coefficient against doping and temperature", "of": {"carriers": "electrons"}, "method": {"name": "Boltzmann equation at a constant relaxation time, on HSE06's bands with spin–orbit coupling, as our own script fitted them to its levels and r²SCAN's", "program": "The DFT code and BoltzTraP2 26.3.1", "known_error": "In our only tests with gaps over 1 eV in r²SCAN, on three oxides and TiCoSb, whose gaps reach 2.2 eV, it fell short of all 14 measured coefficients, typically by a third."}, "notes": ["BoltzTraP2 interpolated the bands from 279 k-points that symmetry leaves distinct, and misses further points near the edges by about 2 meV.", "Each mass is that of one parabolic band with as many electrons and the same conductivity or Seebeck coefficient.", "The values without an axis are for grains of all orientations side by side.", "While one sign of carrier conducts, the coefficient depends on how the relaxation time changes with energy, and not on its length. The second set of values has scattering in proportion to the density of states, which in doped crystals missed measurements by more, nearly always falling short, and sometimes had the wrong sign.", "Doping only moves the Fermi level in the static crystal's bands, which is crude at 10²¹ per cm³. Phonon drag and polarons are left out, and whether the crystal can be so doped or so heated isn't calculated.", "The remaining notes are on the crystal's structure and ground state.", "r²SCAN puts Cu's and Ag's filled d levels too high, so such a compound's gap is typically 0.6 to 1.1 eV too narrow, and can close."], "caution": "The crystal's structure or ground state is in some doubt; see the notes after the results.", "values": {"net_doping_per_cm3": [1e+18, 1e+19, 1e+20, 1e+21], "seebeck_coefficient_microvolt_per_K": {"300 K": [-401, -220, -118, -30], "600 K": [-553, -360, -193, -59], "900 K": [-626, -430, -243, -86]}, "seebeck_coefficient_with_scattering_by_density_of_states_microvolt_per_K": {"300 K": [-320, -134, -37, -17], "600 K": [-434, -242, -102, -34], "900 K": [-517, -323, -158, -50]}, "seebeck_coefficient_by_axis_microvolt_per_K": {"a": {"300 K": [-400, -219, -118, -29], "600 K": [-552, -359, -192, -58], "900 K": [-625, -428, -242, -84]}, "c": {"300 K": [-403, -222, -119, -32], "600 K": [-556, -363, -196, -62], "900 K": [-630, -434, -247, -89]}}, "conductivity_over_relaxation_time_1e18_per_ohm_m_s": {"300 K": [0.067, 0.66, 5.7, 55], "600 K": [0.06, 0.6, 5.7, 54], "900 K": [0.057, 0.57, 5.6, 53]}, "conductivity_over_relaxation_time_by_axis_1e18_per_ohm_m_s": {"a": {"300 K": [0.07, 0.68, 5.8, 55], "600 K": [0.062, 0.61, 5.8, 54], "900 K": [0.058, 0.58, 5.7, 53]}, "c": {"300 K": [0.062, 0.61, 5.4, 55], "600 K": [0.057, 0.56, 5.4, 54], "900 K": [0.055, 0.55, 5.4, 53]}}, "fermi_level_above_the_conduction_band_bottom_eV": {"300 K": [-0.05, 0.02, 0.13, 0.4], "600 K": [-0.17, -0.05, 0.1, 0.4], "900 K": [-0.33, -0.15, 0.05, 0.38]}, "conductivity_mass_in_electron_masses": {"300 K": [0.42, 0.43, 0.49, 0.51], "600 K": [0.47, 0.47, 0.49, 0.52], "900 K": [0.49, 0.49, 0.5, 0.53]}, "seebeck_mass_in_electron_masses": {"300 K": [0.49, 0.53, 0.95, 1.0], "600 K": [0.79, 0.82, 0.98, 1.0], "900 K": [0.94, 0.94, 1.0, 1.0]}, "highest_power_factor_over_relaxation_time_1e10_W_per_m_K2_s": {"300 K": 8.8, "600 K": 26, "900 K": 45}, "doping_at_that_power_factor_per_cm3": {"300 K": 2e+20, "600 K": 3e+20, "900 K": 4e+20}, "seebeck_coefficient_at_that_power_factor_microvolt_per_K": {"300 K": -91, "600 K": -125, "900 K": -138}, "with_a_coefficient_of_at_least_100_microvolt_per_K": {"highest_power_factor_over_relaxation_time_1e10_W_per_m_K2_s": {"300 K": 8.7}, "doping_at_that_power_factor_per_cm3": {"300 K": 2e+20}, "seebeck_coefficient_at_that_power_factor_microvolt_per_K": {"300 K": -101}}, "gap_of_these_bands_eV": 1.94}, "structure": {"origin_choice": 2, "cell": {"a": 9.183, "c": 10.935}, "sites": [["Ag", "8c", 0, 0, 0], ["Ag", "16f", 0.1421, 0.0044, 0.5757], ["Cu", "8e", 0, 0.25, 0.4723], ["S", "16f", 0.0145, 0.4847, 0.7776]], "relaxed_in": "r²SCAN", "starting_structure": "a calculated one from the Materials Project"}, "ground_state": {"method": "r²SCAN", "program": "dft", "energy_above_hull_meV_per_atom": 13, "magnetic_order": "none"}, "notes_on_the_results": {"notes": ["The bands are r²SCAN's, corrected by a fit to HSE06's own levels at 34 k-points. Near the edges the fit misses a point that is left out of it by about 6 meV, on average.", "The bands have a gap of 1.94 eV, against a gap of 1.33 eV in r²SCAN with spin–orbit coupling.", "Within 0.3 eV of their bottom, the conduction bands have minima at Γ (one valley) and at Γ (one valley, shared by 2 bands, 0.10 eV higher).", "The highest power factor is sought among the dopings of 10¹⁷ to 10²¹ per cm³ that give the coefficient the carriers' own sign, and leave the Fermi level within 0.5 eV of the gap. At 300 K its coefficient is under 100 μV/K in size, so the carriers' own conduction of heat would leave a poor thermoelectric.", "The remaining notes are on the crystal's structure and ground state.", "The crystal's relaxation moved far from the starting structure."]}, "run_times": {"this_property": ["r²SCAN+SOC single point with band energies, 12 runs (24 atoms, 3×3×3 k-mesh): from 13 s (bands at 4 k-points) to 66 s (bands at 38 k-points) on 16 vCPUs, summing to 8.6 min.", "Gaussian-process model of a hybrid's correction to the bands, 3 runs: 2 to 3 s each on 4 vCPUs (Intel Xeon), summing to 7 s.", "HSE06+SOC single point with band energies, 5 runs (24 atoms, 2×2×2 k-mesh, bands at 6 k-points, light settings): 1.7 to 2.5 min each on 32 vCPUs, summing to 10 min.", "BoltzTraP2, band interpolation and Boltzmann transport (24 atoms, 16 bands, 279 irreducible k-points): 5 s on 4 vCPUs (Intel Xeon).", "BoltzTraP2, band interpolation and search for valleys (24 atoms, 16 bands, 279 irreducible k-points): 2 s on 4 vCPUs (Intel Xeon).", "Together these used 7.7 vCPU-hours."]}}